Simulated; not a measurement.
{"formula": "Y2V4Ga3C3", "space_group": "C2/c", "property": "Bader charges", "method": {"name": "r²SCAN, with Bader's analysis of the density", "program": "our DFT code", "known_error": "In our tests on over 100 crystals, our DFT code's and VASP's mean charges of an element differed by 0.01 e in the median, and by about 0.3 e at most, in perchlorates, where our DFT code's match a calculation with all the electrons."}, "notes": ["Sites are numbered by element in the order of the structure's list, and are given only where an element's atoms differ by 0.05 e or more.", "A Bader charge is not an oxidation state: in a salt it's usually smaller, and in an alloy it also counts how the atoms share the space.", "Our own script averages the atoms' charges, and gives any maximum of the density on a bond between two like atoms of a non-metal or metalloid to those atoms.", "Electrons between the atoms, as in an electride, count as an atom's unless the density has a maximum there."], "caution": "The crystal's structure or ground state is in some doubt; see the notes after the results.", "structure": {"cell": {"a": 9.345, "b": 5.381, "c": 13.649, "beta": 103.28}, "sites": [["Y", "8f", 0.0387, 0.0789, 0.8808], ["V", "8f", 0.1089, 0.4029, 0.0732], ["V", "8f", 0.2322, 0.4243, 0.4268], ["Ga", "4e", 0, 0.4262, 0.25], ["Ga", "8f", 0.2471, 0.1618, 0.252], ["C", "4c", 0.25, 0.25, 0], ["C", "8f", 0.0894, 0.2687, 0.5]], "relaxed_in": "r²SCAN", "starting_structure": "a calculated one from the Open Quantum Materials Database"}, "values": {"mean_charges_e": {"Y": 1.65, "V": 1.21, "Ga": -0.86, "C": -1.84}, "charges_of_unlike_sites_e": {"C1": -1.89, "C2": -1.82}, "mean_basin_volumes_Å3": {"Y": 14.2, "V": 10.1, "Ga": 20.3, "C": 12.4}}, "ground_state": {"method": "r²SCAN", "program": "our DFT code", "energy_above_hull_meV_per_atom": 53, "magnetic_order": "ferromagnetic", "kind_of_order_is_decided_in_this_method": false}, "notes_on_the_results": {"notes": ["The remaining notes are on the crystal's structure and ground state.", "The magnetic order is undecided, since the lowest states are too close to rank with confidence. DFT often gives a metal weak moments that the real one lacks, so this one's may not be real."]}, "run_times": {"this_property": ["Our DFT code, r²SCAN single point with Bader charges (24 atoms, 288 k-points, spin-polarised): 5.2 min on 16 vCPUs (Intel Xeon)."]}}